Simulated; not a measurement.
{"formula": "YNi4Pt", "space_group": "Cmmm", "property": "optical response and colour of a metal", "method": {"name": "r²SCAN", "program": "dft", "known_error": "In our tests on 21 metals, its reflectance near 633 nm missed the measured one by 4 percentage points in the median, but by 19 to 28 in copper, TiN and AuAl₂, and in an earlier test by 38 in VN."}, "notes": ["The spectrum is that of independent particles, without local fields or spin–orbit coupling. The free electrons' damping isn't calculated, but taken as 0.1 eV. The transitions between bands are smeared by 0.1 eV, and their lifetimes, which would smooth peaks and dips, are left out.", "A reflectance is a flat surface's at normal incidence, and the colour is that of its mirror reflection in daylight. They and ε are means over polarisations. The film is free-standing and has that mean ε, and the sunlight is AM1.5G. The sphere is far smaller than the wavelength, and a value for a range is a mean over photon energy.", "These are the figures of the magnetic order that is given, and can change much with that order. The plasma energy and colour can be far off if the moments are false.", "The lowest plasmon is taken as the first energy at which ε₁ rises through zero with an ε₂ under 2, or under 5 if that zero is sharp.", "The remaining notes are on the crystal's structure and ground state.", "r²SCAN can give a metal moments that are too large, or that the real one lacks, and can choose the wrong order."], "values": {"unscreened_plasma_energy_of_free_electrons_eV": 4.36, "least_unscreened_plasma_energy_over_polarisations_eV": 4.19, "polarisation_of_plasmon_and_onset": "along c", "lowest_plasmon_eV": null, "interband_onset_eV": null, "reflectance_percent": {"450 nm": 58, "550 nm": 60, "633 nm": 62, "650 nm": 63}, "permittivity_at_633_nm": {"ε1": -6.7, "ε2": 23}, "interband_ε2": {"0.5 eV": 65, "0.75 eV": 54, "1 eV": 46, "1.25 eV": 37, "1.5 eV": 30, "2 eV": 22, "3 eV": 13, "5 eV": 6.0}, "plasmonic_quality_−ε1/ε2_at_633_nm": 0.29, "colour_CIELAB": {"L*": 82, "a*": 1, "b*": 2, "C*": 2}, "sunlight_absorbed_by_an_opaque_piece_percent": 35, "daylight_through_a_10_nm_film_percent": 21, "width_of_hyperbolic_range_eV": 0.0, "absorption_of_a_small_sphere_in_water_um2_per_um3": {"400 to 700 nm": 15, "700 to 1350 nm": 4.1}, "mean_interband_ε2_from_800_to_2500_nm": 45}, "structure": {"cell": {"a": 4.778, "b": 8.945, "c": 3.974}, "sites": [["Y", "2a", 0, 0, 0], ["Ni", "4f", 0.25, 0.25, 0.5], ["Ni", "4i", 0, 0.3172, 0], ["Pt", "2c", 0.5, 0, 0.5]], "relaxed_in": "r²SCAN", "starting_structure": "a guess, made by putting other elements into another crystal's structure, and relaxing or resizing it with learned potentials"}, "ground_state": {"method": "r²SCAN", "program": "dft", "energy_above_hull_meV_per_atom": 0, "magnetic_order": "ferromagnetic"}, "notes_on_the_results": {"notes": ["The free electrons' plasma energy is 4.36 eV (4.2 along a, 4.2 along b and 4.7 along c). The plasmon is given for light polarised along c, where the crystal conducts best. That polarisation's ε₁ first rises through zero at 7.97 eV, but with an ε₂ of 2.3 that is too damped to count as a plasmon. With such a loss a zero counts only if its width is under a fifth of its energy, and this one's width is 3.30 eV. That polarisation has no plasmon up to 24 eV.", "For light polarised along c, the ε₂ of the transitions between bands is already over 1 at 0.3 eV, the lowest energy that is looked at, so no onset is given.", "At 633 nm, depending on the polarisation, it reflects 59% along a, 64% along b and 64% along c, a contrast of 5 points.", "The absorption of a small sphere of it in water has no strong, clear peak between 0.5 and 5 eV, but rises to 84 μm² per μm³ by 5 eV. The sphere's plasmon needs ε₁ near −3.5 and a small ε₂.", "From 0.98 eV to 1.23 eV, ε₁ is negative for one polarisation and positive for another. But to count as hyperbolic it has to be larger in size than ε₂ in both, and no such range is 0.05 eV wide. Within that stretch it comes nearest at 1.12 eV, where ε is −3.5 + 33i along a, 2.4 + 45i along b and −29 + 51i along c."]}, "run_times": {"this_property": ["r²SCAN single point with independent-particle optics (6 atoms, 1,008 k-points, 504-point k-mesh for the optics, 109 bands, k·p interpolation between the k-points, spin-polarised): 2.9 min on 4 vCPUs (AMD EPYC)."]}}